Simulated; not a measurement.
{"formula": "K2YNpO6", "space_group": "Fm-3m", "property": "relaxed structure and formation energy", "method": {"name": "r²SCAN", "program": "dft", "known_error": "On compounds of Pa to Cm in our tests, with or without rVV10, it missed over 50 measured formation enthalpies by 0.07 to 0.08 eV per atom and 147 volumes by 2.2% on average."}, "notes": ["A learned potential took the relaxation's first steps, and DFT finished it. No distortion of lower symmetry was looked for, except any that an order of spins or orbitals brings, so the crystal may be unstable against one.", "The values with spin–orbit coupling rest on a further run, with no atom moved. All the others leave it out. With Pa to Cm we haven't tested the coupling's effect on the formation energy against measurement, and it can differ much between functionals and between programs.", "The hull is built from a list of measured and predicted phases of these elements, in the same method. Most of those were relaxed by a learned potential and then loosely by DFT, which in a few left the potential's cell as it was.", "In our tests the cohesive energies of 22 transition metals missed by 0.4 eV per atom on average, and a compound carries its elements' errors in proportion.", "In our tests the cohesive energies of Th to Cm missed by up to 1 eV per atom.", "The formation energy is relative to bcc K, hcp Y (ferromagnetic in r²SCAN, unlike the real metal; the moments lower that metal by about 40 meV per Y atom), α-Np and O₂ molecules.", "Our list of phases has no other structure of this formula, so none was compared.", "Neptunium has no stable isotope, so this crystal is radioactive.", "Where empty 5f levels set the gap, that in r²SCAN can be far narrower than a hybrid functional's, and we haven't tested it against measurement.", "With spin–orbit coupling a gap in r²SCAN is usually too narrow, so it needn't be nearer the real one than the gap without."], "values": {"formation_energy_eV_per_atom": -2.87, "energy_above_hull_meV_per_atom": 10, "cohesive_energy_eV_per_atom": 5.59, "band_gap_eV": 1.42, "gap_is_direct": true, "least_direct_gap_eV": 1.42, "density_g_per_cm3": 5.37, "volume_Å3_per_atom": 15.47, "magnetic_order": "none", "formation_energy_with_spin_orbit_eV_per_atom": -2.913, "band_gap_with_spin_orbit_eV": 1.11, "least_direct_gap_with_spin_orbit_eV": 1.12, "dimensions_of_bonding": 3, "is_polar": false, "nearest_neighbours_Å": {"Np–O": 2.01, "Y–O": 2.25, "K–O": 3.01}, "neighbours": {"K": "12 O at 3.01 Å [KO₁₂ cuboctahedron]", "Y": "6 O at 2.25 Å [YO₆ octahedron]", "Np": "6 O at 2.01 Å [NpO₆ octahedron]", "O": "1 Np at 2.01 Å, 1 Y at 2.25 Å and 4 K at 3.01 Å"}, "shortest_distances_of_other_pairs_Å": {"K–Y": 3.69, "K–Np": 3.69}, "lowest_mixture_of_other_formulas": [{"formula": "K2NpO4", "space_group": "I4/mmm", "share_of_atoms": 0.583, "formation_energy_eV_per_atom": -2.722, "structure_is_from": "the Materials Project"}, {"formula": "Y6NpO12", "space_group": "R-3", "share_of_atoms": 0.317, "formation_energy_eV_per_atom": -3.783, "structure_is_by_analogy": true}, {"formula": "KO2", "space_group": "P2_1/c", "share_of_atoms": 0.1, "formation_energy_eV_per_atom": -0.941, "structure_is_from": "the Materials Project"}], "energy_above_that_mixture_meV_per_atom": 10}, "structure": {"cell": {"a": 8.521}, "sites": [["K", "8c", 0.25, 0.25, 0.25], ["Y", "4a", 0, 0, 0], ["Np", "4b", 0.5, 0.5, 0.5], ["O", "24e", 0.2636, 0, 0]], "relaxed_in": "r²SCAN", "before_relaxation": {"source": "a calculated one from the Alexandria database", "space_group": "Fm-3m", "cell": {"a": 8.61}, "sites": [["K", "8c", 0.25, 0.25, 0.25], ["Y", "4a", 0, 0, 0], ["Np", "4b", 0.5, 0.5, 0.5], ["O", "24e", 0.264, 0, 0]]}}, "notes_on_the_results": {"notes": ["Through its 6 O, Y shares corners with 6 Np. Through its 6 O, Np shares corners with 6 Y. That count leaves out K.", "The relaxed crystal is itself among the listed phases, one from Alexandria.", "No moments survive from a start with parallel spins.", "The band gap is direct, at a point near k = (0.5, 0.45, 0). The conduction bands are as low at Γ, to within 0.01 eV. Here k is in the reciprocal axes of the conventional cell."]}, "run_times": {"relaxation_and_ground_state": ["The learned potential PET-OMat, first guess at the structure, which DFT may not use (10 atoms): 9 s on 4 vCPUs (AMD EPYC).", "r²SCAN single point, 4 runs (10 atoms): from 2 s (4×4×4 k-mesh) to 19 s (4×4×4 k-mesh, spin-polarised) on 4 vCPUs (AMD EPYC), summing to 32 s.", "r²SCAN relaxation (10 atoms, 4×4×4 k-mesh, 4 steps): 11 s on 4 vCPUs (Intel Xeon).", "r²SCAN single point with band energies, 3 runs (10 atoms, 4×4×4 k-mesh): from 3 s (bands at 33 k-points) to 3 s (bands at 20 k-points) on 4 vCPUs (AMD EPYC), summing to 9 s.", "r²SCAN+SOC single point with band energies (10 atoms, 4×4×4 k-mesh, bands at 10 k-points): 22 s on 4 vCPUs (Intel Xeon).", "r²SCAN+SOC single point with band energies (10 atoms, 4×4×4 k-mesh, with a search for the band edges over many further k-points): 42 s on 16 vCPUs (Intel Xeon).", "Together these used 17 vCPU-minutes."]}}